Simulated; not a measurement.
{"formula": "BaSn2Sb2", "space_group": "I4/mmm", "property": "Mössbauer parameters", "of": {"nucleus": "119Sn"}, "method": {"name": "r²SCAN+rVV10", "program": "dft", "known_error": "In our tests its isomer shifts missed 27 measured ones by 0.12 mm/s on average, and its splittings were typically a quarter off, and too large for tin(II)."}, "notes": ["The parameters are for atoms at rest. Velocities are for the γ ray of 23.87 keV. The splitting has the sign of eQVzz, for the excited level's tabulated quadrupole moment Q of −132 mb (Stone, IAEA, INDC(NDS)-0833, 2021).", "The isomer shift is against CaSnO₃ or SnO₂, from the density at the nucleus by a straight line that is fitted to the measured shifts of 27 sites. How well it ranks similar crystals hasn't been tested.", "Spin–orbit coupling is left out, which can move the gradients at and beside Sn and Sb. In our tests it moved some heavy elements' by next to nothing, and Bi's in Bi₂Se₃ by over half."], "caution": "The crystal's structure or ground state is in some doubt; see the notes after the results.", "structure": {"cell": {"a": 5.773, "c": 9.837}, "sites": [["Ba", "2a", 0, 0, 0], ["Sn", "4e", 0, 0, 0.3505], ["Sb", "4d", 0, 0.5, 0.25]], "relaxed_in": "r²SCAN+rVV10", "starting_structure": "a calculated one from the Alexandria database"}, "values": {"sites": {"Sn": {"isomer_shift_mm_per_s": 2.46, "quadrupole_splitting_mm_per_s": 0.95, "Vzz_1e21_V_per_m2": -11.5, "asymmetry": 0, "Vzz_axis": "along c (towards a neighbouring Sn)"}}}, "ground_state": {"method": "r²SCAN+rVV10", "program": "dft", "energy_above_hull_meV_per_atom": 91, "magnetic_order": "none"}, "notes_on_the_results": {"notes": ["By Löwdin's projections, Sn's valence shell holds 1.52 s and 2.46 p electrons, of which the p orbital along the axis of Vzz holds 0.91 electrons, and the two across it 0.78 each on average. These counts move charge from anions to cations, so they compare only between sites with like neighbours, and to about 0.03 electron. In our tests an imbalance of under 0.2 electron followed the gradient poorly. In a few test crystals an s electron was worth about +3.6 mm/s of shift, and a p electron −0.4.", "The remaining notes are on the crystal's structure and ground state.", "Another structure of this formula, one from Alexandria in space group R-3m, lies 89 meV per atom below the crystal."]}, "run_times": {"this_property": ["r²SCAN+rVV10 single point with electric field gradients (5 atoms, 2,400 k-points): 13 s on 16 vCPUs (Intel Xeon).", "r²SCAN+rVV10 single point with electric field gradients (5 atoms, 1,152 k-points): 15 s on 4 vCPUs (Intel Xeon).", "r²SCAN+rVV10 single point (5 atoms, 600 k-points): 23 s on 4 vCPUs (Intel Xeon).", "Together these used 6.0 vCPU-minutes."]}}